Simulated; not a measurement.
{"fragment": "CH3N(CH2)CH3", "formula": "C3H8N", "face": "γ-TiAl(110)", "about": "Part of a network of reactions for the thermal atomic layer deposition of TiAl on itself. The slab was cut from the crystal at rev-vdW-DF2's lattice (a = 2.808, c = 4.064 Å), and is 8.4 Å thick, with its lowest 57% of atoms held and Al outermost. Its indices are those of the usual four-atom cell, whose a is √2 times that one. In rev-vdW-DF2 it had the lowest surface energy, by only 1 to 3%, of 8 endings of 5 low-index faces that aren't polar, each in its smallest cell, at chemical potentials midway between those of the film's equilibria with its two neighbouring solids. In rev-vdW-DF2's tests of this slab with Cl, CO and an adatom, a finer k-mesh than the energies' moved an energy of adsorption by up to 0.02 eV (1.3%), a wider cell (where the site was the same) by 0.02 eV (1.4%), and more held layers by 0.09 eV (6.0%), where the percentages are of those energies' mean size. The film is taken to be this form of the crystal, though it may grow in another, or be amorphous. The clean slab has no moment in rev-vdW-DF2, but r²SCAN+rVV10 has a magnetic state that is 5 meV an atom lower, which isn't used.", "method": "Plane-wave PAW DFT. rev-vdW-DF2 made the structures and vibrations, from starts that learned potentials proposed, and r²SCAN+rVV10, optB88-vdW and RPBE are single points on those structures. optB88-vdW is close kin to rev-vdW-DF2, so their agreement shows little, and RPBE has no dispersion, so it binds large fragments too weakly. A star marks what is adsorbed. Each fragment is alone in its cell on a clean face, where a film that grows is crowded and rough. Energies are electronic, with no zero-point energy unless they say so. The slab is Al48Ti36, with its lowest 48 atoms held, in a cell of 1.37 nm² by 25 Å, with a dipole correction. Its k-mesh is 2×2 shifted for structures and 3×3 for energies, which are extrapolated from a Gaussian smearing of 0.2 eV. Each energy had a search for lower electronic states. rev-vdW-DF2's also tested for a magnet, and the other methods have spin only where it found one. Free molecules and solids were relaxed in rev-vdW-DF2 too, in cells and meshes of their own, and each method has one cutoff for them and the slab. Atoms count as bonded within 1.22 times the sum of their covalent radii plus 0.1 Å, and hollows of different stacking aren't told apart. Wavenumbers are with the slab held still, so by the reduced mass the stretch of a bond to one of its atoms is too low, by up to about half where that atom is much the lighter.", "search": "The learned potential PET-MAD relaxed 112 starts, which were made by docking it at random sites. It then tried 64 changes to the lowest. Another learned potential relaxed 144 more starts. DFT relaxed 3 of the proposed structures.", "known_errors": ["Against 9 binding energies of H, O and small molecules on Ru, Rh and Ir, derived from measurements, the mean absolute error was 0.33 eV (29% of the mean size) in rev-vdW-DF2, 0.49 (43%) in r²SCAN+rVV10, 0.33 (29%) in optB88-vdW and 0.29 (25%) in RPBE. In rev-vdW-DF2, all of them were too strong. RPBE's error is mostly that of NH₃ and two alkanes, which it binds too weakly or not at all. In rev-vdW-DF2, 7 differences between them of over 0.2 eV (0.61 on average) were 25% off, and 100% had the right sign. So rev-vdW-DF2 missed our pass mark (0.2 eV and 25%, with differences under 50% off and 85% right in sign). Trends between faces are barely tested. No measured case had a halogen, a precursor or a large ligand, or was on Mo or a compound.", "A random 75 early fragments were searched again, about three times as hard and from another seed. In rev-vdW-DF2 that found a state over 0.1 eV lower (3% of a mean formation energy) in 6 of them, by at most 0.8 eV. The larger ones among them had had about 50 to 65 starts on PET-MAD, where later ones have 112."], "formation_energy_eV": {"reaction": "3 CH4(g) + NH3(g) → CH3N(CH2)CH3* + 3.5 H2(g)", "rev-vdW-DF2": 2.16, "r²SCAN+rVV10": 2.49, "optB88-vdW": 2.06, "RPBE": 3.49, "range": "1.43 eV, 56% of their mean size (0.43 eV without RPBE)", "signs": "agree"}, "in_rev-vdW-DF2": {"bonded": "C to 1 Al; N to 1 Al", "bonds_to_the_slab_Å": {"C1–Al(s)": [2.06], "N4–Al(s)": [2.08]}, "own_bonds_Å": {"C1–N4": 1.51, "N4–C5": 1.48, "N4–C9": 1.48}, "bader_charge_e": -0.83, "bader_charges_e": {"C1": -0.35, "N4": -1.14, "C5": 0.29, "C9": 0.29}, "work_function_eV": {"clean": 4.29, "with_it": 3.75}, "largest_move_of_a_slab_atom_Å": 0.2, "poses_and_their_eV_above_it_on_the_structures_mesh": [["C to 1 Al; N to 1 Al", 0.0], ["C to 1 Al and 2 Ti; N to 1 Al", 0.59]], "structure_Å": "C1 0.00 0.00 2.02; H2 1.09 0.07 2.12; H3 -0.45 0.53 2.88; N4 -0.38 -1.46 2.11; C5 0.59 -2.22 2.93; H6 0.64 -1.80 3.95; H7 0.28 -3.28 2.99; H8 1.58 -2.17 2.47; C9 -1.72 -1.59 2.71; H10 -2.05 -2.64 2.67; H11 -1.70 -1.24 3.76; H12 -2.43 -0.97 2.13; Al(s) -0.43 0.83 0.19; Al(s) -0.40 -2.07 0.12"}, "run_times": ["a search for a fragment's poses with the learned potential PET-MAD (96 atoms): 1,645 s on 16 vCPUs (Intel Xeon).", "relaxations with a learned potential, and not DFT (96 atoms): 19 s on one shared H100.", "rev-vdW-DF2 relaxation of a slab, 4 runs (84 to 96 atoms): 24 to 135 s each on 16 vCPUs (AMD EPYC).", "rev-vdW-DF2 single point on a slab, with a search for lower electronic states, 3 runs (84 to 96 atoms): 22 to 303 s each on 16 vCPUs (AMD EPYC).", "r²SCAN+rVV10 single point on a slab, with a search for lower electronic states, 2 runs (84 to 96 atoms): 85 to 430 s each on 16 vCPUs (AMD EPYC, Intel Xeon).", "optB88-vdW single point on a slab, with a search for lower electronic states, 2 runs (84 to 96 atoms): 35 to 103 s each on 16 vCPUs (AMD EPYC).", "RPBE single point on a slab, with a search for lower electronic states, 2 runs (84 to 96 atoms): 26 to 39 s each on 16 vCPUs (AMD EPYC).", "rev-vdW-DF2 force constants of an adsorbate by finite differences in the DFT code, 2 runs (96 atoms): 1,155 to 1,483 s each on 16 vCPUs (Intel Xeon)."]}